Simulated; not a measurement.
{"material": "Li on AlGaSb₂(001)", "family": "semiconductors under one contact", "design": {"semiconductor": "AlGaSb2", "face": "(001)", "contact": "Li"}, "name": "Li on AlGaSb₂(001)", "semiconductor": "AlGaSb2", "semiconductor_face": "(001)", "contact": "Li", "contact_structure": "bcc", "contact_space_group": "Im-3m", "spin": "none, so any magnetic order is left out", "terminating_element": null, "segregated_element": null, "method": "Periodic cells of alternating semiconductor and contact, each with two interfaces and its own orientation of the contact, which takes the strain. The learned potential PET-MAD chose each cell's endings and arrangement. Our DFT code then relaxed all but the semiconductor's middle in r²SCAN (PAW, 480 eV). A barrier joins r²SCAN's Fermi level to the bulk's HSE06 band edges through the electrostatic potential in that middle, with spin–orbit coupling in the valence edge. It and the interface energy are means of the cell's two interfaces. The interface energy is against the bulk semiconductor and the strained contact, whose strain energy is the learned potential's, at the chemical potentials given, which are in the middle of any range that is left free, and against the pure element for any added atoms. That with no reservoir has each cell at the potentials that favour it least, of those that the two crystals allow with the difference between the two mixed elements held as given. A relaxation has settled once its forces are under 0.12 eV/Å and the next step promises under 0.03 eV, or once they are under 0.35 eV/Å and two steps have gained under 0.03 eV.", "check_against_measurements": {"summary": "The calculated electron barriers were compared with 84 published values, for cleanly laid metals and a few silicides on 16 semiconductors, and their difference between two semiconductors under one contact was 0.42 eV off (root mean square), or 0.38 eV without two partly finished cases. Diamond, SiC, GaN and ZnO were then set aside, as their barriers had been 0.6 to 1.2 eV off in separate checks of changing the contact, and on the other eleven it was 0.30 eV off, against 0.58 eV for predicting none, with barriers that were 0.16 eV too low on average, and nearly 0.4 eV on ZnS, ZnTe and CdTe. The difference between two contacts on one III–V crystal was worse than predicting none, and so was that between two nitrides or other such compounds on Si or Ge. On Ge, counting a later comparison, six of the seven contacts that were calculated under 0.35 eV measure 0.49 to 0.60. The ordered alloys, InAs, GaSb, AlSb, AlP, BP, BAs, BeTe, CdSe, the polar faces of CdS, compound contacts on any of these but Si and Ge, hole barriers, interface energies and the effect of changing the face are unchecked.", "properties": {"electron barrier": {"bar": "missed, with an error in a change of 0.42 eV, against a bar of 0.40 and 1.50 for predicting no change, once two partly finished cases are counted", "least_change_taken_as_resolved": "0.45 eV"}}, "failed": {"a barrier's change between two contacts on one III–V crystal": "an error in a change of 0.22 eV, against a bar of 0.40 and 0.17 for predicting no change", "a barrier's change between two nitrides or other such compounds on Si or Ge": "an error in a change of 0.36 eV, against a bar of 0.40 and 0.26 for predicting no change"}}, "notes": ["every interface is clean and at 0 K; the search lets the outer 3 to 4 Å of each crystal mix, which for a reactive metal can take up most or all of the contact, as that may be only 11 Å thick", "the search is short and can miss the lowest arrangement, and the barriers have no image lowering or band bending", "the k-mesh is shifted to leave out the zone's centre, so states at a band's very edge aren't sampled; a negative barrier means that the Fermi level lies in the band, and its size is rough", "VASP supplied the band edges' small steps from the k-mesh to the true extrema, and the spin–orbit shift", "the two mixed elements' chemical potentials differ as the energies of formation of AlSb and GaSb do, or as nearly as the contact allows", "AlGaSb₂ is an ordered crystal, which stands for the alloy with equal parts", "a parent compound's calculated gap is 0.2 to 0.4 eV too narrow, so this crystal's is probably narrower than the real alloy's"], "caution": "Some of these results are doubtful; see the notes after them.", "electron_barrier_eV": -0.09, "hole_barrier_eV": 0.94, "hse06_band_gap_eV": 0.85, "interface_energy_J_per_m2": -2.2, "interface_energy_with_no_reservoir_J_per_m2": -2.04, "values_are": "means over the cells", "cells_without_a_result": 0, "barrier_standard_error_eV": 0.11, "barrier_standard_error_is": "from the difference between a cell's two interfaces", "chemical_potentials_against_the_elements_eV": {"Al": -0.3, "Ga": -0.23, "Sb": -0.23, "Li": 0.0}, "cells": [{"contact_face": "(211)", "contact_strains_percent": [2.4, -6.0], "area_angstrom2": 57.0, "formula": "Al10Ga12Li36Sb28", "electron_barrier_eV": -0.15, "hole_barrier_eV": 0.99, "interface_energy_J_per_m2": -2.4, "rough_electron_barriers_at_the_semiconductors_upper_and_lower_faces_from_the_field_in_its_middle_eV": [0.06, -0.35], "depth_of_the_deepest_atom_whose_bonding_differs_from_the_bulks_angstrom": 4.6, "k_mesh": [4, 4, 1], "largest_force_eV_per_angstrom": 0.062, "relaxation_settled": true, "thickest_mixed_layer_angstrom": 7.7, "contact_atoms": 36, "contact_atoms_over_3.6_angstrom_from_the_semiconductors": 0, "structure_from_the_learned_potential": {"lattice_angstrom": [[4.358, 4.358, 0.0], [-8.716, 4.358, 0.0], [0.611, 0.013, 36.292]], "species": ["Li", "Li", "Li", "Li", "Sb", "Sb", "Li", "Sb", "Li", "Li", "Li", "Li", "Al", "Sb", "Li", "Sb", "Sb", "Li", "Li", "Ga", "Ga", "Ga", "Sb", "Sb", "Sb", "Al", "Al", "Al", "Sb", "Sb", "Sb", "Ga", "Ga", "Ga", "Sb", "Sb", "Sb", "Al", "Al", "Al", "Sb", "Sb", "Sb", "Ga", "Ga", "Ga", "Sb", "Sb", "Sb", "Al", "Al", "Al", "Sb", "Li", "Sb", "Sb", "Li", "Li", "Ga", "Li", "Li", "Li", "Ga", "Li", "Sb", "Sb", "Li", "Li", "Li", "Ga", "Li", "Li", "Sb", "Sb", "Li", "Li", "Li", "Li", "Li", "Li", "Li", "Li", "Li", "Li", "Li", "Li"], "cartesian_positions_angstrom": [[-4.392, 4.516, -14.46], [0.139, 4.339, -14.468], [-1.927, 6.598, -14.428], [-0.112, 2.031, -12.649], [-2.156, 4.321, -12.975], [-6.656, 4.489, -12.711], [-4.282, 6.801, -12.603], [2.28, 4.273, -12.629], [-4.325, 4.119, -11.444], [-0.04, 4.6, -11.397], [-2.08, 6.46, -11.212], [-2.28, 2.256, -11.182], [2.169, 2.179, -10.987], [-4.336, 6.492, -9.397], [2.234, 4.589, -9.415], [-4.364, 2.186, -9.321], [-0.029, 2.215, -9.385], [-6.584, 4.132, -9.376], [-2.183, 4.359, -9.263], [-4.377, 4.365, -7.664], [-0.003, -0.002, -7.696], [0.023, 4.354, -7.67], [-6.537, 4.358, -6.152], [2.179, 4.358, -6.152], [-2.179, 4.358, -6.152], [-2.179, 6.537, -4.608], [-6.537, 6.537, -4.608], [-2.179, 2.179, -4.608], [-4.358, 2.179, -3.064], [-4.358, 6.537, -3.064], [0.0, 2.179, -3.064], [-4.358, 4.358, -1.532], [0.0, 0.0, -1.532], [0.0, 4.358, -1.532], [-6.537, 4.358, 0.0], [2.179, 4.358, 0.0], [-2.179, 4.358, 0.0], [-2.179, 6.537, 1.544], [-6.537, 6.537, 1.544], [-2.179, 2.179, 1.544], [-4.358, 2.179, 3.088], [-4.358, 6.537, 3.088], [0.0, 2.179, 3.088], [-4.358, 4.358, 4.62], [0.0, 0.0, 4.62], [0.0, 4.358, 4.62], [-6.537, 4.358, 6.152], [2.179, 4.358, 6.152], [-2.179, 4.358, 6.152], [-2.155, 6.552, 7.652], [-6.523, 6.56, 7.729], [-2.221, 2.141, 7.675], [-0.036, 2.213, 9.312], [1.113, 4.521, 10.403], [-4.325, 6.46, 9.37], [-4.368, 2.256, 9.244], [-6.207, 4.227, 9.695], [-2.064, 4.378, 9.504], [4.128, 4.338, 10.94], [-4.452, 2.55, 11.924], [2.118, 2.216, 11.247], [-3.96, 5.871, 12.2], [2.4, 4.247, 12.882], [-0.65, 2.385, 12.149], [-6.651, 4.157, 12.511], [-2.72, 2.596, 14.07], [-5.696, 2.778, 14.663], [-6.617, 6.329, 14.265], [0.151, 4.206, 14.279], [-4.276, 7.652, 14.274], [-1.303, 0.714, 15.499], [-3.507, 5.099, 15.093], [-2.066, 6.289, 17.264], [1.196, 3.108, 16.825], [-1.544, 3.562, 16.569], [-4.816, 6.882, 16.79], [-3.828, 1.504, 16.536], [-7.235, 4.584, 16.599], [-3.478, 6.786, 19.502], [-1.836, 0.186, 18.944], [-4.633, 3.533, 18.877], [0.841, 1.886, 19.231], [-8.179, 4.42, 21.634], [-1.713, 2.328, 21.346], [-5.875, 6.594, 21.609], [-0.608, 4.654, 19.055]]}, "structure_relaxed_in_r2scan": {"lattice_angstrom": [[4.358, 4.358, 0.0], [-8.716, 4.358, 0.0], [0.661, 0.074, 36.266]], "species": ["Li", "Li", "Li", "Li", "Sb", "Sb", "Li", "Sb", "Li", "Li", "Li", "Li", "Al", "Sb", "Li", "Sb", "Sb", "Li", "Li", "Ga", "Ga", "Ga", "Sb", "Sb", "Sb", "Al", "Al", "Al", "Sb", "Sb", "Sb", "Ga", "Ga", "Ga", "Sb", "Sb", "Sb", "Al", "Al", "Al", "Sb", "Sb", "Sb", "Ga", "Ga", "Ga", "Sb", "Sb", "Sb", "Al", "Al", "Al", "Sb", "Li", "Sb", "Sb", "Li", "Li", "Ga", "Li", "Li", "Li", "Ga", "Li", "Sb", "Sb", "Li", "Li", "Li", "Ga", "Li", "Li", "Sb", "Sb", "Li", "Li", "Li", "Li", "Li", "Li", "Li", "Li", "Li", "Li", "Li", "Li"], "cartesian_positions_angstrom": [[-4.371, 4.501, -14.48], [0.107, 4.29, -14.477], [-1.89, 6.576, -14.436], [-0.102, 2.018, -12.791], [-2.162, 4.326, -12.921], [-6.662, 4.48, -12.772], [-4.286, 6.77, -12.76], [2.295, 4.268, -12.724], [-4.368, 4.165, -11.446], [0.004, 4.548, -11.41], [-2.078, 6.482, -11.252], [-2.289, 2.226, -11.228], [2.173, 2.177, -11.058], [-4.351, 6.466, -9.457], [2.293, 4.541, -9.451], [-4.369, 2.184, -9.323], [-0.008, 2.241, -9.436], [-6.654, 4.172, -9.454], [-2.185, 4.357, -9.384], [-4.389, 4.37, -7.686], [0.001, -0.013, -7.714], [0.028, 4.351, -7.684], [-6.537, 4.358, -6.152], [2.179, 4.358, -6.152], [-2.179, 4.358, -6.152], [-2.179, 6.537, -4.608], [-6.537, 6.537, -4.608], [-2.179, 2.179, -4.608], [-4.358, 2.179, -3.064], [-4.358, 6.537, -3.064], [0.0, 2.179, -3.064], [-4.358, 4.358, -1.532], [0.0, 0.0, -1.532], [0.0, 4.358, -1.532], [-6.537, 4.358, 0.0], [2.179, 4.358, 0.0], [-2.179, 4.358, 0.0], [-2.179, 6.537, 1.544], [-6.537, 6.537, 1.544], [-2.179, 2.179, 1.544], [-4.358, 2.179, 3.088], [-4.358, 6.537, 3.088], [0.0, 2.179, 3.088], [-4.358, 4.358, 4.62], [0.0, 0.0, 4.62], [0.0, 4.358, 4.62], [-6.537, 4.358, 6.152], [2.179, 4.358, 6.152], [-2.179, 4.358, 6.152], [-2.144, 6.542, 7.669], [-6.532, 6.552, 7.744], [-2.2, 2.132, 7.689], [-0.044, 2.168, 9.333], [1.001, 4.437, 10.563], [-4.315, 6.421, 9.338], [-4.342, 2.166, 9.256], [-6.068, 4.182, 9.76], [-2.168, 4.336, 9.618], [4.081, 4.238, 10.921], [-4.399, 2.54, 11.979], [2.072, 2.114, 11.191], [-4.159, 5.862, 12.334], [2.383, 4.073, 12.825], [-0.626, 2.186, 12.408], [-6.662, 4.051, 12.427], [-2.777, 2.894, 14.162], [-5.542, 3.047, 14.725], [-6.631, 6.246, 14.229], [0.169, 4.321, 14.245], [-4.36, 7.802, 14.282], [-1.347, 0.905, 15.378], [-3.363, 5.394, 15.068], [-2.031, 6.464, 17.272], [1.185, 3.197, 16.733], [-1.534, 3.745, 16.527], [-4.848, 6.958, 16.781], [-3.798, 1.59, 16.588], [-7.368, 4.668, 16.567], [-3.459, 6.745, 19.51], [-1.92, 0.163, 19.028], [-4.654, 3.481, 19.01], [0.817, 2.029, 19.214], [-8.132, 4.472, 21.535], [-1.665, 2.333, 21.401], [-5.867, 6.634, 21.523], [-0.745, 4.733, 19.152]]}}, {"contact_face": "(110)", "contact_strains_percent": [-0.9, -6.6], "area_angstrom2": 95.0, "formula": "Al20Ga20Li68Sb47", "electron_barrier_eV": -0.01, "hole_barrier_eV": 0.86, "interface_energy_J_per_m2": -2.18, "rough_electron_barriers_at_the_semiconductors_upper_and_lower_faces_from_the_field_in_its_middle_eV": [0.22, -0.25], "depth_of_the_deepest_atom_whose_bonding_differs_from_the_bulks_angstrom": 6.2, "k_mesh": [4, 4, 1], "largest_force_eV_per_angstrom": 0.076, "relaxation_settled": true, "thickest_mixed_layer_angstrom": 7.6, "contact_atoms": 68, "contact_atoms_over_3.6_angstrom_from_the_semiconductors": 3, "structure_from_the_learned_potential": {"lattice_angstrom": [[4.358, 8.716, 0.0], [-8.716, 4.358, 0.0], [0.307, 1.357, 39.076]], "species": ["Sb", "Li", "Sb", "Sb", "Li", "Li", "Li", "Li", "Li", "Li", "Li", "Li", "Li", "Li", "Li", "Li", "Li", "Sb", "Li", "Li", "Sb", "Sb", "Al", "Li", "Li", "Li", "Al", "Al", "Al", "Li", "Al", "Sb", "Sb", "Sb", "Sb", "Sb", "Li", "Ga", "Ga", "Ga", "Ga", "Ga", "Sb", "Sb", "Sb", "Sb", "Sb", "Al", "Al", "Al", "Al", "Al", "Sb", "Sb", "Sb", "Sb", "Sb", "Ga", "Ga", "Ga", "Ga", "Ga", "Sb", "Sb", "Sb", "Sb", "Sb", "Al", "Al", "Al", "Al", "Al", "Sb", "Sb", "Sb", "Sb", "Sb", "Ga", "Ga", "Ga", "Ga", "Ga", "Sb", "Sb", "Sb", "Sb", "Sb", "Al", "Al", "Al", "Al", "Al", "Sb", "Sb", "Sb", "Li", "Sb", "Sb", "Li", "Li", "Ga", "Li", "Ga", "Li", "Ga", "Li", "Ga", "Li", "Li", "Ga", "Li", "Sb", "Li", "Li", "Sb", "Li", "Li", "Li", "Sb", "Li", "Li", "Li", "Li", "Li", "Li", "Li", "Li", "Li", "Sb", "Sb", "Sb", "Li", "Li", "Li", "Li", "Li", "Li", "Li", "Li", "Li", "Li", "Li", "Li", "Li", "Li", "Li", "Li", "Li", "Li", "Li", "Li", "Li", "Li", "Li", "Li"], "cartesian_positions_angstrom": [[1.147, 2.536, -16.307], [-1.135, 4.157, -16.215], [-3.779, 3.238, -15.79], [2.408, 7.368, -15.432], [-1.65, 1.404, -16.473], [0.714, 9.519, -14.469], [-1.87, 10.54, -15.338], [-2.574, 7.086, -13.951], [-5.236, 8.273, -15.227], [-5.576, 5.241, -14.893], [-8.249, 4.367, -15.21], [1.022, 5.053, -14.573], [-2.145, 4.262, -13.678], [0.532, 2.508, -13.506], [-4.589, 3.055, -13.004], [-4.255, 10.557, -13.348], [2.888, 8.683, -12.966], [-1.572, 9.329, -12.853], [-4.701, 6.087, -12.355], [-0.095, 6.93, -12.694], [-7.024, 4.47, -12.485], [-6.139, 8.594, -12.418], [-2.096, 2.67, -11.275], [3.914, 8.813, -10.644], [0.703, 9.031, -11.122], [0.175, 4.402, -11.182], [-2.279, 5.53, -11.399], [2.263, 6.636, -10.997], [-2.144, 11.056, -10.843], [-3.518, 8.44, -11.122], [-6.703, 6.538, -10.676], [-0.134, 6.556, -9.473], [-4.273, 2.303, -9.334], [-4.333, 6.399, -9.356], [-0.148, 2.296, -9.15], [-4.35, 10.797, -9.246], [-2.189, 4.322, -8.997], [-4.427, 4.355, -7.636], [-4.339, 8.603, -7.703], [-0.004, -0.043, -7.672], [0.073, 4.538, -7.653], [-0.012, 8.76, -7.772], [-6.537, 4.358, -6.152], [2.179, 4.358, -6.152], [2.179, 8.716, -6.152], [-2.179, 4.358, -6.152], [-2.179, 8.716, -6.152], [-2.179, 10.896, -4.608], [-6.537, 6.537, -4.608], [2.179, 6.537, -4.608], [-2.179, 2.179, -4.608], [-2.179, 6.537, -4.608], [-4.358, 2.179, -3.064], [-4.358, 6.537, -3.064], [-4.358, 10.896, -3.064], [0.0, 2.179, -3.064], [0.0, 6.537, -3.064], [-4.358, 4.358, -1.532], [-4.358, 8.716, -1.532], [0.0, 0.0, -1.532], [0.0, 4.358, -1.532], [0.0, 8.716, -1.532], [-6.537, 4.358, 0.0], [2.179, 4.358, 0.0], [2.179, 8.716, 0.0], [-2.179, 4.358, 0.0], [-2.179, 8.716, 0.0], [-2.179, 10.896, 1.544], [-6.537, 6.537, 1.544], [2.179, 6.537, 1.544], [-2.179, 2.179, 1.544], [-2.179, 6.537, 1.544], [-4.358, 2.179, 3.088], [-4.358, 6.537, 3.088], [-4.358, 10.896, 3.088], [0.0, 2.179, 3.088], [0.0, 6.537, 3.088], [-4.358, 4.358, 4.62], [-4.358, 8.716, 4.62], [0.0, 0.0, 4.62], [0.0, 4.358, 4.62], [0.0, 8.716, 4.62], [-6.537, 4.358, 6.152], [2.179, 4.358, 6.152], [2.179, 8.716, 6.152], [-2.179, 4.358, 6.152], [-2.179, 8.716, 6.152], [-2.175, 10.849, 7.679], [-6.659, 6.523, 7.592], [2.266, 6.586, 7.75], [-2.142, 2.199, 7.683], [-2.035, 6.542, 7.716], [-4.422, 6.49, 9.066], [-0.064, 2.116, 9.402], [-0.004, 10.932, 9.254], [1.63, 4.301, 9.306], [-4.248, 10.887, 9.434], [0.12, 6.718, 9.457], [1.851, 9.026, 9.924], [-6.623, 4.371, 9.362], [-4.316, 4.427, 10.772], [-1.48, 4.6, 10.202], [-4.736, 8.465, 10.87], [2.51, 6.29, 11.194], [-2.906, 7.22, 12.112], [-4.298, 13.17, 11.392], [-1.532, 2.441, 12.0], [-5.694, 6.228, 12.06], [-4.23, 2.116, 12.114], [-2.793, 4.737, 12.762], [-1.705, 8.971, 10.393], [-7.969, 6.163, 13.648], [-0.122, 7.056, 12.366], [-7.511, 8.52, 12.267], [-1.584, 9.154, 13.586], [-3.248, 11.758, 14.094], [-4.52, 8.87, 13.726], [-1.572, 3.255, 14.767], [2.241, 6.468, 13.786], [-5.621, 5.508, 15.169], [2.551, 9.164, 13.91], [-4.595, 2.272, 15.196], [-2.69, 6.628, 14.848], [0.448, 7.922, 15.302], [1.655, 4.1, 15.171], [-8.551, 5.492, 16.187], [-5.205, 10.788, 16.155], [-2.412, 9.292, 16.187], [-4.693, 7.821, 16.632], [-2.417, 12.048, 16.948], [-2.523, 1.253, 16.797], [-6.65, 8.822, 18.242], [-4.7, 12.983, 18.605], [1.239, 7.601, 18.385], [-0.913, 5.324, 17.648], [-1.589, 2.663, 18.906], [-0.415, 10.168, 18.473], [-0.946, 7.785, 20.348], [-3.224, 7.03, 18.748], [-3.869, 3.906, 17.48], [-2.057, 12.237, 19.685], [-3.773, 9.969, 18.626], [-6.034, 5.912, 18.243], [0.16, 5.006, 20.314], [1.986, 9.261, 20.899], [-0.053, 8.511, 23.022], [-2.92, 7.164, 22.48], [-2.876, 4.822, 20.496], [0.085, 11.316, 21.431], [-2.544, 9.839, 21.572], [-5.176, 8.346, 20.893], [-5.549, 5.467, 21.569], [-4.088, 12.396, 21.71], [-6.567, 10.878, 21.579], [-7.96, 6.582, 20.595]]}, "structure_relaxed_in_r2scan": {"lattice_angstrom": [[4.358, 8.716, 0.0], [-8.716, 4.358, 0.0], [0.326, 1.398, 39.053]], "species": ["Sb", "Li", "Sb", "Sb", "Li", "Li", "Li", "Li", "Li", "Li", "Li", "Li", "Li", "Li", "Li", "Li", "Li", "Sb", "Li", "Li", "Sb", "Sb", "Al", "Li", "Li", "Li", "Al", "Al", "Al", "Li", "Al", "Sb", "Sb", "Sb", "Sb", "Sb", "Li", "Ga", "Ga", "Ga", "Ga", "Ga", "Sb", "Sb", "Sb", "Sb", "Sb", "Al", "Al", "Al", "Al", "Al", "Sb", "Sb", "Sb", "Sb", "Sb", "Ga", "Ga", "Ga", "Ga", "Ga", "Sb", "Sb", "Sb", "Sb", "Sb", "Al", "Al", "Al", "Al", "Al", "Sb", "Sb", "Sb", "Sb", "Sb", "Ga", "Ga", "Ga", "Ga", "Ga", "Sb", "Sb", "Sb", "Sb", "Sb", "Al", "Al", "Al", "Al", "Al", "Sb", "Sb", "Sb", "Li", "Sb", "Sb", "Li", "Li", "Ga", "Li", "Ga", "Li", "Ga", "Li", "Ga", "Li", "Li", "Ga", "Li", "Sb", "Li", "Li", "Sb", "Li", "Li", "Li", "Sb", "Li", "Li", "Li", "Li", "Li", "Li", "Li", "Li", "Li", "Sb", "Sb", "Sb", "Li", "Li", "Li", "Li", "Li", "Li", "Li", "Li", "Li", "Li", "Li", "Li", "Li", "Li", "Li", "Li", "Li", "Li", "Li", "Li", "Li", "Li", "Li", "Li"], "cartesian_positions_angstrom": [[1.142, 2.514, -16.269], [-1.116, 4.167, -16.302], [-3.765, 3.221, -15.795], [2.35, 7.382, -15.41], [-1.666, 1.421, -16.549], [0.669, 9.503, -14.526], [-1.853, 10.522, -15.455], [-2.582, 7.045, -13.988], [-5.204, 8.181, -15.267], [-5.609, 5.187, -14.902], [-8.249, 4.32, -15.253], [1.035, 5.03, -14.565], [-2.132, 4.159, -13.778], [0.538, 2.538, -13.509], [-4.616, 3.089, -13.057], [-4.247, 10.548, -13.463], [2.89, 8.707, -12.993], [-1.558, 9.342, -12.895], [-4.726, 6.02, -12.357], [-0.077, 6.925, -12.772], [-7.084, 4.472, -12.481], [-6.08, 8.597, -12.393], [-2.143, 2.74, -11.257], [3.901, 8.829, -10.641], [0.679, 9.049, -11.151], [0.19, 4.388, -11.241], [-2.264, 5.444, -11.538], [2.257, 6.615, -10.973], [-2.135, 11.055, -10.868], [-3.422, 8.325, -11.201], [-6.686, 6.543, -10.656], [-0.155, 6.567, -9.495], [-4.274, 2.31, -9.335], [-4.322, 6.402, -9.354], [-0.177, 2.327, -9.177], [-4.334, 10.794, -9.241], [-2.185, 4.43, -9.03], [-4.422, 4.359, -7.642], [-4.35, 8.589, -7.706], [0.002, -0.026, -7.684], [0.073, 4.558, -7.671], [-0.002, 8.759, -7.781], [-6.537, 4.358, -6.152], [2.179, 4.358, -6.152], [2.179, 8.716, -6.152], [-2.179, 4.358, -6.152], [-2.179, 8.716, -6.152], [-2.179, 10.896, -4.608], [-6.537, 6.537, -4.608], [2.179, 6.537, -4.608], [-2.179, 2.179, -4.608], [-2.179, 6.537, -4.608], [-4.358, 2.179, -3.064], [-4.358, 6.537, -3.064], [-4.358, 10.896, -3.064], [0.0, 2.179, -3.064], [0.0, 6.537, -3.064], [-4.358, 4.358, -1.532], [-4.358, 8.716, -1.532], [0.0, 0.0, -1.532], [0.0, 4.358, -1.532], [0.0, 8.716, -1.532], [-6.537, 4.358, 0.0], [2.179, 4.358, 0.0], [2.179, 8.716, 0.0], [-2.179, 4.358, 0.0], [-2.179, 8.716, 0.0], [-2.179, 10.896, 1.544], [-6.537, 6.537, 1.544], [2.179, 6.537, 1.544], [-2.179, 2.179, 1.544], [-2.179, 6.537, 1.544], [-4.358, 2.179, 3.088], [-4.358, 6.537, 3.088], [-4.358, 10.896, 3.088], [0.0, 2.179, 3.088], [0.0, 6.537, 3.088], [-4.358, 4.358, 4.62], [-4.358, 8.716, 4.62], [0.0, 0.0, 4.62], [0.0, 4.358, 4.62], [0.0, 8.716, 4.62], [-6.537, 4.358, 6.152], [2.179, 4.358, 6.152], [2.179, 8.716, 6.152], [-2.179, 4.358, 6.152], [-2.179, 8.716, 6.152], [-2.144, 10.851, 7.704], [-6.612, 6.525, 7.622], [2.273, 6.584, 7.771], [-2.163, 2.193, 7.727], [-2.026, 6.55, 7.716], [-4.353, 6.433, 9.062], [-0.056, 2.078, 9.422], [-0.008, 11.0, 9.312], [1.559, 4.275, 9.367], [-4.237, 10.879, 9.433], [0.106, 6.694, 9.453], [1.767, 9.096, 10.153], [-6.67, 4.383, 9.396], [-4.648, 4.464, 10.978], [-1.655, 4.559, 10.232], [-4.746, 8.444, 10.788], [2.446, 6.272, 11.146], [-3.046, 7.155, 12.152], [-4.167, 13.162, 11.453], [-1.484, 2.492, 12.094], [-6.048, 6.346, 11.908], [-4.179, 2.129, 12.168], [-2.798, 4.677, 12.812], [-1.7, 9.011, 10.5], [-8.018, 6.147, 13.734], [-0.202, 6.995, 12.411], [-7.804, 8.591, 12.372], [-1.585, 9.162, 13.555], [-3.207, 11.78, 14.098], [-4.528, 8.903, 13.697], [-1.572, 3.26, 14.934], [2.199, 6.46, 13.752], [-5.609, 5.548, 15.13], [2.56, 9.157, 13.965], [-4.564, 2.235, 15.218], [-2.66, 6.673, 14.859], [0.402, 7.908, 15.326], [1.64, 4.1, 15.191], [-8.503, 5.512, 16.264], [-5.246, 10.809, 16.153], [-2.428, 9.296, 16.159], [-4.721, 7.854, 16.554], [-2.388, 12.034, 16.944], [-2.512, 1.143, 16.815], [-6.688, 8.684, 18.193], [-4.665, 13.006, 18.6], [1.309, 7.58, 18.419], [-0.992, 5.555, 17.757], [-1.471, 2.697, 18.8], [-0.441, 10.105, 18.468], [-0.958, 7.692, 20.307], [-3.418, 7.079, 18.784], [-3.874, 3.902, 17.592], [-2.072, 12.255, 19.68], [-3.792, 9.98, 18.614], [-6.009, 5.893, 18.225], [0.208, 4.8, 20.316], [2.046, 9.315, 20.849], [-0.03, 8.561, 22.914], [-2.963, 7.184, 22.442], [-2.779, 4.943, 20.502], [0.172, 11.423, 21.292], [-2.482, 9.811, 21.442], [-5.218, 8.404, 20.86], [-5.475, 5.48, 21.529], [-4.111, 12.334, 21.776], [-6.688, 10.895, 21.558], [-7.891, 6.477, 20.646]]}}, {"contact_face": "(110)", "contact_strains_percent": [2.4, -3.5], "area_angstrom2": 76.0, "formula": "Al14Ga15Li53Sb36", "electron_barrier_eV": -0.11, "hole_barrier_eV": 0.96, "interface_energy_J_per_m2": -2.03, "rough_electron_barriers_at_the_semiconductors_upper_and_lower_faces_from_the_field_in_its_middle_eV": [0.01, -0.24], "depth_of_the_deepest_atom_whose_bonding_differs_from_the_bulks_angstrom": 4.6, "k_mesh": [4, 4, 1], "largest_force_eV_per_angstrom": 0.061, "relaxation_settled": true, "thickest_mixed_layer_angstrom": 6.1, "contact_atoms": 53, "contact_atoms_over_3.6_angstrom_from_the_semiconductors": 6, "structure_from_the_learned_potential": {"lattice_angstrom": [[8.716, 0.0, 0.0], [0.0, 8.716, 0.0], [2.016, 4.852, 37.206]], "species": ["Li", "Li", "Li", "Li", "Li", "Sb", "Li", "Li", "Li", "Sb", "Sb", "Sb", "Li", "Li", "Li", "Li", "Li", "Li", "Al", "Al", "Li", "Li", "Li", "Sb", "Sb", "Sb", "Sb", "Ga", "Ga", "Ga", "Ga", "Sb", "Sb", "Sb", "Sb", "Al", "Al", "Al", "Al", "Sb", "Sb", "Sb", "Sb", "Ga", "Ga", "Ga", "Ga", "Sb", "Sb", "Sb", "Sb", "Al", "Al", "Al", "Al", "Sb", "Sb", "Sb", "Sb", "Ga", "Ga", "Ga", "Ga", "Sb", "Sb", "Sb", "Sb", "Al", "Al", "Al", "Al", "Sb", "Sb", "Sb", "Sb", "Li", "Li", "Ga", "Li", "Ga", "Li", "Li", "Li", "Li", "Ga", "Li", "Sb", "Li", "Li", "Li", "Sb", "Li", "Li", "Li", "Li", "Li", "Li", "Li", "Sb", "Sb", "Li", "Li", "Li", "Li", "Li", "Li", "Li", "Li", "Li", "Li", "Li", "Li", "Li", "Li", "Li", "Li", "Li", "Li"], "cartesian_positions_angstrom": [[4.644, 5.218, -14.504], [1.999, 6.956, -15.145], [4.548, 8.119, -14.608], [2.326, 3.722, -14.912], [8.058, 1.738, -14.259], [2.258, 1.041, -14.771], [8.648, 4.997, -14.419], [5.111, 1.99, -14.159], [7.4, 7.558, -14.914], [2.222, 5.486, -12.872], [6.602, 4.035, -12.938], [6.533, 8.633, -12.587], [0.966, 8.396, -12.671], [5.037, 6.4, -11.922], [3.69, 0.514, -11.872], [0.673, 3.254, -11.97], [4.057, 3.776, -11.695], [7.946, 6.202, -11.795], [6.541, 2.148, -10.995], [2.266, 7.051, -10.643], [6.57, 8.138, -9.766], [2.084, 0.72, -9.513], [2.154, 4.366, -9.289], [4.349, 2.162, -9.376], [8.673, 2.268, -9.353], [4.472, 6.427, -9.246], [0.019, 6.539, -9.226], [-0.016, 0.028, -7.702], [-0.07, 4.374, -7.676], [4.372, -0.076, -7.708], [4.419, 4.291, -7.675], [6.537, 8.716, -6.152], [6.537, 4.358, -6.152], [2.179, 0.0, -6.152], [2.179, 4.358, -6.152], [6.537, 6.537, -4.608], [6.537, 2.179, -4.608], [2.179, 6.537, -4.608], [2.179, 2.179, -4.608], [8.716, 6.537, -3.064], [0.0, 2.179, -3.064], [4.358, 6.537, -3.064], [4.358, 2.179, -3.064], [0.0, 0.0, -1.532], [0.0, 4.358, -1.532], [4.358, 0.0, -1.532], [4.358, 4.358, -1.532], [6.537, 8.716, 0.0], [6.537, 4.358, 0.0], [2.179, 0.0, 0.0], [2.179, 4.358, 0.0], [6.537, 6.537, 1.544], [6.537, 2.179, 1.544], [2.179, 6.537, 1.544], [2.179, 2.179, 1.544], [8.716, 6.537, 3.088], [0.0, 2.179, 3.088], [4.358, 6.537, 3.088], [4.358, 2.179, 3.088], [0.0, 0.0, 4.62], [0.0, 4.358, 4.62], [4.358, 0.0, 4.62], [4.358, 4.358, 4.62], [6.537, 8.716, 6.152], [6.537, 4.358, 6.152], [2.179, 0.0, 6.152], [2.179, 4.358, 6.152], [6.636, 6.568, 7.668], [6.418, 2.141, 7.69], [2.212, 6.498, 7.686], [2.18, 2.225, 7.666], [4.425, 6.569, 9.234], [8.667, 2.232, 9.229], [4.276, 2.155, 9.389], [8.764, 6.356, 9.361], [6.518, 4.393, 9.443], [1.882, 0.075, 9.484], [3.83, 4.408, 10.867], [4.905, 8.698, 10.876], [8.113, 8.517, 10.89], [6.629, 2.163, 11.19], [2.649, 6.79, 11.382], [0.341, 4.239, 11.305], [6.314, 6.514, 11.539], [0.891, 1.584, 11.731], [3.286, 2.286, 12.613], [6.61, 4.194, 13.016], [6.942, 0.257, 13.257], [1.188, 8.312, 13.244], [3.873, 5.198, 13.402], [4.101, 8.18, 13.559], [8.787, 2.596, 14.045], [6.082, 6.442, 14.634], [8.696, 5.383, 14.657], [2.626, 0.972, 15.343], [5.084, 3.159, 14.996], [5.66, 0.252, 15.817], [2.427, 6.787, 15.401], [2.359, 3.83, 15.4], [8.462, 8.182, 15.63], [4.099, 8.336, 18.094], [1.13, 7.908, 18.087], [7.029, 6.47, 17.554], [3.704, 2.621, 17.652], [0.696, 2.019, 16.96], [7.286, 0.484, 18.107], [4.064, 5.387, 17.358], [1.116, 4.803, 17.674], [6.719, 3.515, 17.494], [2.234, 1.504, 19.869], [8.532, 8.714, 20.982], [5.826, 7.321, 20.287], [2.603, 4.474, 20.197], [8.248, 2.811, 19.885], [5.41, 1.639, 19.853], [2.728, 7.172, 20.377], [8.48, 5.768, 20.117], [5.481, 4.619, 19.939]]}, "structure_relaxed_in_r2scan": {"lattice_angstrom": [[8.716, 0.0, 0.0], [0.0, 8.716, 0.0], [1.96, 4.867, 37.154]], "species": ["Li", "Li", "Li", "Li", "Li", "Sb", "Li", "Li", "Li", "Sb", "Sb", "Sb", "Li", "Li", "Li", "Li", "Li", "Li", "Al", "Al", "Li", "Li", "Li", "Sb", "Sb", "Sb", "Sb", "Ga", "Ga", "Ga", "Ga", "Sb", "Sb", "Sb", "Sb", "Al", "Al", "Al", "Al", "Sb", "Sb", "Sb", "Sb", "Ga", "Ga", "Ga", "Ga", "Sb", "Sb", "Sb", "Sb", "Al", "Al", "Al", "Al", "Sb", "Sb", "Sb", "Sb", "Ga", "Ga", "Ga", "Ga", "Sb", "Sb", "Sb", "Sb", "Al", "Al", "Al", "Al", "Sb", "Sb", "Sb", "Sb", "Li", "Li", "Ga", "Li", "Ga", "Li", "Li", "Li", "Li", "Ga", "Li", "Sb", "Li", "Li", "Li", "Sb", "Li", "Li", "Li", "Li", "Li", "Li", "Li", "Sb", "Sb", "Li", "Li", "Li", "Li", "Li", "Li", "Li", "Li", "Li", "Li", "Li", "Li", "Li", "Li", "Li", "Li", "Li", "Li"], "cartesian_positions_angstrom": [[4.676, 5.236, -14.591], [1.998, 6.907, -15.123], [4.619, 8.159, -14.69], [2.278, 3.736, -14.944], [8.044, 1.718, -14.34], [2.289, 1.038, -14.707], [8.621, 5.001, -14.464], [5.154, 2.004, -14.241], [7.377, 7.576, -14.898], [2.207, 5.445, -12.812], [6.589, 4.052, -12.915], [6.546, 8.652, -12.557], [0.925, 8.353, -12.72], [5.049, 6.363, -11.956], [3.648, 0.478, -12.011], [0.664, 3.206, -12.042], [4.045, 3.688, -11.813], [7.965, 6.181, -11.824], [6.54, 2.165, -10.998], [2.26, 7.05, -10.644], [6.574, 8.124, -9.827], [2.087, 0.758, -9.599], [2.154, 4.356, -9.4], [4.362, 2.18, -9.381], [8.663, 2.279, -9.346], [4.472, 6.45, -9.253], [0.016, 6.543, -9.23], [-0.008, 0.037, -7.706], [-0.058, 4.379, -7.676], [4.365, -0.055, -7.724], [4.413, 4.305, -7.688], [6.537, 8.716, -6.152], [6.537, 4.358, -6.152], [2.179, 0.0, -6.152], [2.179, 4.358, -6.152], [6.537, 6.537, -4.608], [6.537, 2.179, -4.608], [2.179, 6.537, -4.608], [2.179, 2.179, -4.608], [8.716, 6.537, -3.064], [0.0, 2.179, -3.064], [4.358, 6.537, -3.064], [4.358, 2.179, -3.064], [0.0, 0.0, -1.532], [0.0, 4.358, -1.532], [4.358, 0.0, -1.532], [4.358, 4.358, -1.532], [6.537, 8.716, 0.0], [6.537, 4.358, 0.0], [2.179, 0.0, 0.0], [2.179, 4.358, 0.0], [6.537, 6.537, 1.544], [6.537, 2.179, 1.544], [2.179, 6.537, 1.544], [2.179, 2.179, 1.544], [8.716, 6.537, 3.088], [0.0, 2.179, 3.088], [4.358, 6.537, 3.088], [4.358, 2.179, 3.088], [0.0, 0.0, 4.62], [0.0, 4.358, 4.62], [4.358, 0.0, 4.62], [4.358, 4.358, 4.62], [6.537, 8.716, 6.152], [6.537, 4.358, 6.152], [2.179, 0.0, 6.152], [2.179, 4.358, 6.152], [6.646, 6.572, 7.68], [6.423, 2.135, 7.711], [2.21, 6.493, 7.706], [2.188, 2.23, 7.696], [4.435, 6.595, 9.232], [8.665, 2.222, 9.257], [4.293, 2.184, 9.395], [8.774, 6.385, 9.352], [6.563, 4.417, 9.529], [1.898, 0.125, 9.589], [3.907, 4.414, 10.929], [4.869, 8.73, 10.887], [8.059, 8.486, 10.922], [6.69, 2.149, 11.244], [2.66, 6.81, 11.399], [0.34, 4.227, 11.31], [6.165, 6.578, 11.64], [0.908, 1.567, 11.746], [3.202, 2.318, 12.734], [6.502, 4.219, 12.952], [6.973, 0.216, 13.292], [1.177, 8.337, 13.292], [3.832, 5.224, 13.436], [4.082, 8.16, 13.556], [8.732, 2.555, 14.041], [6.05, 6.429, 14.705], [8.662, 5.366, 14.742], [2.668, 0.964, 15.436], [5.109, 3.218, 15.076], [5.641, 0.273, 15.841], [2.413, 6.794, 15.492], [2.345, 3.828, 15.342], [8.432, 8.149, 15.627], [4.102, 8.362, 18.132], [1.14, 7.939, 18.05], [7.052, 6.465, 17.529], [3.66, 2.633, 17.627], [0.66, 2.016, 16.974], [7.29, 0.514, 18.117], [4.038, 5.401, 17.444], [1.138, 4.723, 17.659], [6.685, 3.487, 17.566], [2.204, 1.551, 19.824], [8.565, 8.698, 20.914], [5.812, 7.296, 20.283], [2.605, 4.472, 20.183], [8.269, 2.821, 19.895], [5.401, 1.689, 19.836], [2.702, 7.181, 20.35], [8.461, 5.763, 20.069], [5.445, 4.632, 19.968]]}}], "notes_on_the_results": {"notes": ["in cells 1, 2 and 3 the two interfaces together are rich in the semiconductor's anions, as the search could choose among a face's endings and add atoms; a real contact with fewer to draw on could have another barrier", "in cell 1 none of the contact's atoms is clear of the semiconductor's, so the Fermi level is the reacted layer's, which needn't be a metal", "at electron barriers under 0.15 eV the Fermi level is inside r²SCAN's own conduction band, whose electrons may hold the barrier up", "in all of its cells the two crystals have mixed, so the interface isn't abrupt: the barrier there is that of the mixed layer found, and not of the contact's own crystal and face, and the interface energy includes the heat of that reaction, as far as this thin cell and short search let it go", "the search could add or remove atoms at the chemical potentials given, as if from a reservoir, and the interface energy includes what that gained; had the two crystals been their only source, with pure elements left over or the alloy's proportions shifted, the same cells would give −2.04 J/m², or less if those elements reacted in turn", "in cells 1, 2 and 3 the thin contact has sheared, changed its structure or lost its order, as most atoms in its middle have left its crystal's sites, and the interface energy includes what that gained", "along (001) this ordered alloy is a stack of pure planes, and the search tried only three of each face's four endings, so which parent compound's layer meets the contact, and a surplus of up to a plane, may come from that limit or from only a slight preference"]}, "run_times": ["structure search with the learned potential PET-MAD, 4 runs (86 to 155 atoms): 502 to 753 s each on 16 vCPUs (AMD EPYC).", "r²SCAN relaxation in our DFT code, 3 runs (86 to 155 atoms): 99 to 349 s each on 16 vCPUs (AMD EPYC, Intel Xeon).", "r²SCAN single point in our DFT code (86 atoms): 149 s on 16 vCPUs (AMD EPYC).", "r²SCAN single point in our DFT code, 2 runs (118 to 155 atoms): 163 to 211 s each on 16 vCPUs (AMD EPYC)."]}